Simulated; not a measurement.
{"formula": "BaSrZn2Si2", "space_group": "P-3m1", "property": "orbital make-up of the electronic states", "method": {"name": "r²SCAN, with Löwdin's projections of the states", "program": "our DFT code", "known_error": "In our tests on 61 crystals, our DFT code and VASP agreed within 0.05 eV on a centre and 1 point on a share nine times in ten, but another choice of orbitals often changes a share by 10 to 60% of itself, and typically moves a centre by 0.1 eV, or by 0.3 for an early metal's d and 0.7 for a metal's p."}, "notes": ["Our DFT code projects the states on free atoms' orbitals, made orthogonal by Löwdin's method, and our own script averages over energy, so counts and shares are approximate.", "A shell's centre is the mean energy of the middle 80% of its filled states, over all its element's atoms, and its marks are the means around their 10% and 90% points. Its count includes its share of the bonds, so a formally empty shell has one too.", "In our tests against measurement (in arXiv:1505.05245 and arXiv:2007.11150), r²SCAN put the d states of Zn and Cd 1.6 to 3.2 eV too high.", "Energies are from the Fermi level, and states are counted down to −17 eV. A shell may have gaps between its marks, so its centre is a mean and needn't be a level. Weight in a distant band can pull a mark far out, and the centre too.", "Densities of states are of both spins, and are converged to about 5%, except beside narrow peaks and in dips. Those at the Fermi level are averaged over about 0.1 eV, so beside a steep edge they take in its tail.", "The rest of the states lies in shells that aren't named, such as most elements' outer s, or in no orbital, as between the atoms. Most metals' empty p shells aren't projected on, so their neighbours' counts and shares take in part of that weight.", "The empty d shells of Ba and Sr are projected on for the shares, and not for the counts.", "The d shells of Ba and Sr are wide enough to take in part of the neighbours' states, so their weight at the Fermi level can be too high.", "These states are calculated without spin–orbit coupling, which would split Ba 5p."], "structure": {"cell": {"a": 4.313, "c": 9.431}, "sites": [["Ba", "1a", 0, 0, 0], ["Sr", "1b", 0, 0, 0.5], ["Zn", "2d", "1/3", "2/3", 0.2631], ["Si", "2d", "1/3", "2/3", 0.7392]], "relaxed_in": "r²SCAN", "starting_structure": "a calculated one from the Open Quantum Materials Database"}, "values": {"filled_shells": {"Ba 5p": {"electrons_per_atom": 6.0, "centre_eV": -13.72, "lower_mark_eV": -14.0, "upper_mark_eV": -13.3}, "Zn 3d": {"electrons_per_atom": 10.0, "centre_eV": -7.42, "lower_mark_eV": -7.7, "upper_mark_eV": -7.1}, "Si 3p": {"electrons_per_atom": 4.2, "centre_eV": -1.86, "lower_mark_eV": -4.9, "upper_mark_eV": -0.7}}, "states_at_the_fermi_level_per_eV_per_atom": 0.21, "mean_states_per_eV_per_atom_in_ranges_from_the_fermi_level": {"−1.5 to 0 eV": 0.59, "−0.3 to 0 eV": 0.17, "0 to 0.3 eV": 0.26, "0 to 1.5 eV": 0.39}, "shares_at_the_fermi_level_percent": {"Ba 5d": 38, "Si 3p": 29, "Sr 4d": 15, "Zn 3d": 1, "the rest": 16}, "states_at_the_fermi_level_per_eV_per_atom_of_its_element": {"Ba 5d": 0.49, "Sr 4d": 0.19, "Zn 3d": 0.007, "Si 3p": 0.19}}, "ground_state": {"method": "r²SCAN", "program": "our DFT code", "energy_above_hull_meV_per_atom": 0, "magnetic_order": "none"}, "notes_on_the_results": {"notes": ["Within 1.5 eV of the Fermi level the density of states, per eV and atom and averaged over about 0.1 eV, is highest (1.03) at −0.90 eV. It stays above half of that from −1.68 to −0.63 eV, which reaches beyond those 1.5 eV. Within 1.5 eV of the Fermi level it is lowest (0.17) at −0.20 eV."]}, "run_times": {"this_property": ["Our DFT code, r²SCAN single point with density of states, 2 runs (6 atoms, 400 k-points, 2,268-point k-mesh for the density of states): 8 to 12 s each on 16 vCPUs (AMD EPYC).", "Of these, the runs added for the analysis of the shells (methods run: r²SCAN) used 3.2 vCPU-minutes.", "Of these, the runs added for the analysis of the Fermi level (methods run: r²SCAN) used 2.1 vCPU-minutes.", "A calculation may also rest on runs that weren't added for it."]}}